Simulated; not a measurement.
{"formula": "Al2CrS4", "space_group": "I-4", "property": "band gap and magnetic moments under pressure", "method": {"name": "r²SCAN, from cells of slightly less and more volume with the shape and atoms relaxed, at 0 K", "program": "dft", "known_error": "In our tests of r²SCAN on nine mostly stiff crystals without moments, the gap's dE/d ln V was on average 1.0 eV from the measured one and its dE/dP 7 meV per GPa, though a soft crystal's error per GPa can be many times that, and those tests say nothing of a magnet's slopes."}, "notes": ["The remaining notes are on the crystal's structure and ground state.", "r²SCAN can choose the wrong magnetic order, or give one to a crystal that really has none."], "caution": "The crystal's structure or ground state is in some doubt; see the notes after the results.", "structure": {"cell": {"a": 5.701, "c": 9.43}, "sites": [["Al", "2a", 0, 0, 0], ["Al", "2c", 0, 0.5, 0.25], ["Cr", "2b", 0, 0, 0.5], ["S", "8g", 0.2265, 0.2494, 0.1253]], "relaxed_in": "r²SCAN", "starting_structure": "a calculated one from the Alexandria database"}, "values": {"gap_slope_with_pressure_meV_per_GPa": -26.4, "gap_slope_with_log_volume_eV": 1.13, "least_direct_gap_slope_with_log_volume_eV": 1.18, "log_moment_slope_with_log_volume": 0.09, "hydrostatic_bulk_modulus_GPa": 42.9}, "ground_state": {"method": "r²SCAN", "program": "dft", "energy_above_hull_meV_per_atom": 64, "band_gap_eV": 0.93, "magnetic_order": "antiferromagnetic"}, "notes_on_the_results": {"notes": ["With 2% less and more volume (steps of 0.02 in ln V), and the shape and atoms relaxed, in the same magnetic order, the pressure changes by +0.88 and −0.83 GPa, which is a bulk modulus of 42.9 GPa. Each 1% of volume changes a by 0.21% and c by 0.59%.", "The r²SCAN gap changes by −24 meV when squeezed and by +22 meV when stretched, so dE/d ln V is 1.13 eV and dE/dP is −26.4 meV per GPa.", "The least direct gap changes by −25 meV when squeezed and by +22 meV when stretched, so its dE/d ln V is 1.18 eV and its dE/dP is −27.6 meV per GPa.", "The integral of the spin density's size, which is 0.61 μB per atom, changes by −0.17% when squeezed and by +0.17% when stretched, so d ln m/d ln V is 0.09.", "The remaining notes are on the crystal's structure and ground state.", "Another structure of this formula, one from the Materials Project in space group Imma, lies 31 meV per atom below the crystal.", "Without a U, the gap in r²SCAN of a compound with moments on an open d shell can be several times too narrow."]}, "run_times": {"this_property": ["r²SCAN relaxation in a fixed cell, 9 runs (14 atoms, 144 k-points, spin-polarised): from 34 s (1 step) to 71 s (4 steps) on 16 vCPUs (AMD EPYC), summing to 8.3 min.", "r²SCAN single point with band energies, 3 runs (14 atoms, 144 k-points, bands at 95 k-points, spin-polarised): 25 to 35 s each on 16 vCPUs (AMD EPYC), summing to 93 s.", "Together these used 2.6 vCPU-hours."]}}